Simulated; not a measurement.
{"formula": "K2SrTa2O7", "space_group": "I4/mmm", "property": "orbital make-up of the electronic states", "method": {"name": "r²SCAN, with Löwdin's projections of the states", "program": "our DFT code", "known_error": "In our tests on 61 crystals, our DFT code and VASP agreed within 0.05 eV on a centre and 1 point on a share nine times in ten, but another choice of orbitals often changes a share by 10 to 60% of itself, and typically moves a centre by 0.1 eV, or by 0.3 for an early metal's d and 0.7 for a metal's p."}, "notes": ["Our DFT code projects the states on free atoms' orbitals, made orthogonal by Löwdin's method, and our own script averages over energy, so counts and shares are approximate.", "A shell's centre is the mean energy of the middle 80% of its filled states, over all its element's atoms, and its marks are the means around their 10% and 90% points. Its count includes its share of the bonds, so a formally empty shell has one too.", "What a shell has below the lowest energy that is counted, as in the 2s bands of N, O and F, is left out, so its count can be short.", "Energies are from the valence-band top, and states are counted down to −12 eV, or −17 for K 3p. A shell may have gaps between its marks, so its centre is a mean and needn't be a level. Weight in a distant band can pull a mark far out, and the centre too.", "The shares of the highest filled and the lowest empty state are means over any states that are degenerate with them. Those within 0.3 eV can differ, since a flatter band nearby can outweigh that state.", "The rest of the states lies in shells that aren't named, such as most elements' outer s, or in no orbital, as between the atoms. Most metals' empty p shells aren't projected on, so their neighbours' counts and shares take in part of that weight.", "The empty d shell of Sr is projected on for the shares, and not for the counts.", "The d shell of Sr is wide enough to take in part of the neighbours' states, so its weight in the filled states can be too high.", "These states are calculated without spin–orbit coupling, which would split Ta 5d.", "The remaining notes are on the crystal's structure and ground state.", "The gap in r²SCAN is typically 20 to 30% too narrow, by our tests."], "structure": {"cell": {"a": 3.979, "c": 21.774}, "sites": [["K", "4e", 0, 0, 0.1932], ["Sr", "2a", 0, 0, 0], ["Ta", "4e", 0, 0, 0.4033], ["O", "2b", 0, 0, 0.5], ["O", "4e", 0, 0, 0.3183], ["O", "8g", 0, 0.5, 0.0877]], "relaxed_in": "r²SCAN", "starting_structure": "a measured one from the Crystallography Open Database"}, "values": {"filled_shells": {"K 3p": {"electrons_per_atom": 6.0, "centre_eV": -11.86, "lower_mark_eV": -12.0, "upper_mark_eV": -11.8}, "Ta 5d": {"electrons_per_atom": 2.4, "centre_eV": -3.64, "lower_mark_eV": -5.2, "upper_mark_eV": -1.9}, "O 2p": {"electrons_per_atom": 5.0, "centre_eV": -2.18, "lower_mark_eV": -4.5, "upper_mark_eV": -0.6}}, "shares_within_0.3_eV_of_the_valence_band_top_percent": {"O 2p": 97, "Sr 4d": 1, "the rest": 1}, "shares_within_0.3_eV_of_the_conduction_band_bottom_percent": {"Ta 5d": 95, "O 2p": 3, "Sr 4d": 2, "the rest": 1}, "shares_of_the_highest_filled_state_percent": {"O 2p": 99, "the rest": 1}, "shares_of_the_lowest_empty_state_percent": {"Ta 5d": 96, "Sr 4d": 3}}, "ground_state": {"method": "r²SCAN", "program": "our DFT code", "energy_above_hull_meV_per_atom": 0, "magnetic_order": "none"}, "notes_on_the_results": {"notes": ["The highest energy at which K 3p holds most of the states is −11.72 eV, and the next band begins 6.00 eV above that."]}, "run_times": {"this_property": ["Our DFT code, r²SCAN single point with density of states, 2 runs (12 atoms, 7×7×7 k-mesh, 14×14×14 k-mesh for the density of states): 18 s each on 16 vCPUs (AMD EPYC).", "Of these, the runs added for the analysis of the shells (methods run: r²SCAN) used 4.8 vCPU-minutes.", "Of these, the runs added for the analysis of the band edges (methods run: r²SCAN) used 4.8 vCPU-minutes.", "A calculation may also rest on runs that weren't added for it."]}}